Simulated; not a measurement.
{"formula": "Li2Pt(IO3)6", "space_group": "P3", "property": "point defect", "of": {"defect": "Pt on Li's site", "site": ["Li", "1b", "1/3", "2/3", 0.4549]}, "method": {"name": "DD-RSH-CAM supercell at one k-point, with the atoms held where r²SCAN left them after a search in PBEsol, and corrected for its size", "program": "VASP 6.6.1, with our DFT code for the band gap and the permittivities, and pydefect 0.10.1 for the correction"}, "notes": ["Where Pt has a partly filled d or f shell, its levels are less sure, since its structures and spins come from semilocal functionals, and a hybrid too can misplace such a shell.", "Each charge's spin was chosen at a k-point that splits degenerate levels, and in PBEsol unless another came close there, so a higher one may be the true one. Only the nearest neighbours are listed, so longer bonds may be left out.", "The remaining notes are on the crystal's structure and ground state.", "In our tests on compounds of Rh, Ir, Pd, Pt or Au with oxygen or a halogen, the gap in r²SCAN was typically 30 to 50% narrower than HSE06's, which may itself be too wide."], "caution": "Some of these results are doubtful; see the notes after them.", "structure": {"cell": {"a": 9.285, "c": 5.289}, "sites": [["Li", "1a", 0, 0, 0], ["Li", "1b", "1/3", "2/3", 0.4549], ["Pt", "1c", "2/3", "1/3", 0.553], ["I", "3d", 0.0072, 0.3612, 0.9132], ["I", "3d", 0.3048, 0.3024, 0.4236], ["O", "3d", 0.057, 0.2149, 0.7768], ["O", "3d", 0.1135, 0.5337, 0.6994], ["O", "3d", 0.1717, 0.7229, 0.2343], ["O", "3d", 0.2189, 0.1233, 0.2195], ["O", "3d", 0.463, 0.2088, 0.7655], ["O", "3d", 0.5294, 0.3875, 0.3231]], "relaxed_in": "r²SCAN", "starting_structure": "a guess, made by putting other elements into another crystal's structure, and relaxing or resizing it with learned potentials"}, "values": {"host_band_gap_eV": 4.91, "stable_charges": [3, 2, 1, 0], "further_charges_may_be_stable": true, "transition_levels": [{"charges": "+3/+2", "above_valence_band_eV": 1.77, "below_conduction_band_eV": 3.14}, {"charges": "+2/+1", "above_valence_band_eV": 2.22, "below_conduction_band_eV": 2.69}, {"charges": "+1/0", "above_valence_band_eV": null, "below_conduction_band_eV": null}]}, "ground_state": {"method": "r²SCAN", "program": "our DFT code", "energy_above_hull_meV_per_atom": 0, "magnetic_order": "none"}, "notes_on_the_results": {"notes": ["Charges from +4 to +1 were calculated, in a supercell of 81 atoms whose images lie 10.7 Å apart. There, at one mean-value k-point, away from Γ, VASP relaxed 15 defect structures with PBEsol, and then, with r²SCAN, the best at each charge that the defect held. A relaxation stops, often at its first step in the second functional, once it is predicted to gain under 4 meV more in the first or 8 meV in the second, and that gain is counted. One that runs out of steps may have up to 50 meV left. The size correction (after Kumagai and Oba) uses a static permittivity of 7.0 to 9.1 by axis. Of two sites it is on the one that is lowest at a charge of +3, by 0.25 eV in PBEsol. Its other charges were started only there, and on another site its levels may differ.", "VASP then ran DD-RSH-CAM on three of the defect's structures and on the perfect cell, with the atoms held. Those are the states that were stable in r²SCAN or might become so, with any other spin that lay lowest in PBEsol but that neither of the two could hold, and the hybrid hasn't tested any other charge. The valence-band top is the perfect cell's highest level, moved by r²SCAN's step from its k-point to the true top, and the gap of 4.9 eV is DD-RSH-CAM's by our DFT code. These values leave out spin–orbit coupling, which narrows the ground state's gap by 0.04 eV. DD-RSH-CAM's share of exact exchange falls from 100% at short range to 24% at long range, which is the inverse of the crystal's electronic permittivity, and is half way between at 0.4 Å. Where a band edge is made of d levels whose shell isn't full, DD-RSH-CAM's gap can be far too wide: by 1 to 3 eV in the monoxides from MnO to NiO (Liu et al., 2020, J. Phys.: Condens. Matter 32, 015502). In our tests it is 0.7 eV too wide in TiO₂, whose shell is empty, and in LiCoO₂, whose cobalt has no moment, it is 6.5 eV where HSE06 gives 4.2.", "As the Fermi level rises through the gap, the defect's charge goes from +3 to +2, then +1, then 0. (+3/+2) lies 1.77 eV above the valence-band top and 3.14 eV below the conduction-band bottom. (+2/+1) lies 2.22 eV above the valence-band top and 2.69 eV below the conduction-band bottom. (+1/0) isn't settled: at a charge of 0, its electron might trap itself in so polar a crystal, and no distortion that would trap it was calculated. It isn't known whether the defect can turn negative.", "Counting from the valence-band top, the study from r²SCAN's energies, in HSE06's gap of 3.5 eV, has (+3/+2) at 1.43 eV; (+2/+1) at 1.56 eV; (+1/0) not settled. That puts (+3/+2) 2.10 eV and (+2/+1) 1.98 eV below HSE06's conduction-band bottom.", "At a charge of +3, it has 6 O at 2.03 Å, where Li had 6 O at 2.16 to 2.20 Å, and lies 0.4 Å off the site. At a charge of +2, with one unpaired electron and 71% of the atoms' spin on one Pt, it has 6 O at 2.04 to 2.30 Å, where Li had 6 O at 2.16 to 2.20 Å, and lies 0.3 Å off the site. At a charge of +1, it has 4 O at 2.03 Å, where Li had 6 O at 2.16 to 2.20 Å (of which 2 O are now 2.61 to 3.15 Å away), and lies 0.3 Å off the site, and one O atom has moved 1.0 Å away from the defect's site.", "At a charge of +1, DD-RSH-CAM leaves a force of 0.9 eV/Å, net of any in the perfect cell, on an atom, so that state might gain up to some tenths of an eV by relaxing."], "on_the_method": {"known_error": "This sort of defect wasn't checked systematically, but donors' levels deeper than 0.1 eV were 0.4 eV from measured ones on average, and anion vacancies' 0.2 eV."}}, "run_times": {"this_property": ["Our DFT code, r²SCAN DFPT permittivity and Born charges with their ground state (27 atoms, 36 k-points, further k-points of its own for the field's response): 33 s on 16 vCPUs (Intel Xeon).", "Our DFT code, RPA@r²SCAN dielectric matrix at one q-point with its ground state (27 atoms, 2 k-points, 1,647 empty bands, 150 eV screening cutoff): 99 s on 16 vCPUs (Intel Xeon).", "Our DFT code, DD-RSH-CAM single point (27 atoms, 36 k-points): 6.6 min on 16 vCPUs (Intel Xeon).", "Our DFT code, DD-RSH-CAM's screened stand-in single point with band energies, 2 runs (27 atoms, 36 k-points): 7.3 min (bands at 1 k-point) and 8.0 min (bands at 4 k-points) on 16 vCPUs (Intel Xeon).", "Our DFT code, r²SCAN single point (27 atoms, 36 k-points): 47 s on 4 vCPUs (Intel Xeon).", "Our DFT code, HSE06 single point with band energies (27 atoms, 36 k-points, bands at 4 k-points): 3.2 min on 16 vCPUs (AMD EPYC).", "Our DFT code, r²SCAN single point with band energies (27 atoms, 48 k-points, bands at 4 k-points): 47 s on 4 vCPUs (Intel Xeon).", "Our DFT code, r²SCAN DFPT Γ-point phonons, permittivity and Born charges with their ground state (27 atoms, 36 k-points, further k-points of its own for the field's response): 3.4 min on 16 vCPUs (Intel Xeon).", "pydefect, finite-size charge corrections, 22 runs: 2 to 3 s each on 4 vCPUs, summing to 48 s.", "Its runs, timed or not, include those on the perfect crystal, and the semilocal search for the defect's structures."]}}